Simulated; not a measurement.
{"formula": "WCo3", "space_group": "P6_3/mmc", "property": "vacancy", "of": {"defect": "Co vacancy", "charge": 0}, "method": {"name": "r²SCAN supercell, relaxed in a fixed cell", "program": "dft", "known_error": "In 25 pure metals the vacancy's energy was 0.3 eV from the measured one on average and up to 1.1 eV off; no alloy or metallic compound was checked, and of magnetic compounds only two oxides, whose O vacancies were 0.3 and 0.9 eV too high."}, "notes": ["It is in an antiferromagnetic supercell of 64 atoms that repeats every 9.7 Å.", "The values leave out spin–orbit coupling.", "The remaining notes are on the crystal's structure and ground state.", "r²SCAN puts the magnetic metals Cr, Fe and Co too low in energy beside many of their compounds, so one that has been made can seem unstable, most of all where that element is among its competing phases.", "A non-collinear magnetic order, of which none was calculated, may be lower.", "r²SCAN can give a metal moments that are too large, or that the real one lacks, and can choose the wrong order."], "caution": "Some of these results are doubtful; see the notes after them.", "values": {"formation_energy_with_its_atom_put_in_its_element_eV": 2.06, "the_same_with_no_atom_moved_eV": 2.15, "element_as": "ferromagnetic fcc Co (space group Fm-3m, lower in r²SCAN than its usual form)", "change_of_net_moment_muB": 0.9}, "structure": {"cell": {"a": 5.071, "c": 4.131}, "sites": [["W", "2c", "1/3", "2/3", 0.25], ["Co", "6h", 0.8373, 0.6746, 0.25]], "relaxed_in": "r²SCAN", "starting_structure": "a measured one from the Crystallography Open Database"}, "ground_state": {"method": "r²SCAN", "program": "dft", "energy_above_hull_meV_per_atom": 88, "magnetic_order": "antiferromagnetic"}, "notes_on_the_results": {"notes": ["A magnetic order or a slight distortion makes its Co atoms unlike, and this is the cheapest that was calculated.", "Relaxing moves the nearest atoms: 8 Co by 0.01 Å inwards on average; 4 W by 0.05 Å inwards on average.", "A learned potential (PET-OMat) gave DFT its first guesses, and found no other low minimum by pushing the atoms around this vacancy. Also relaxed: another Co, 0.08 eV higher (its largest move is W's 0.06 Å).", "The crystal lies above a mixture that has elemental Co, so Co's chemical potential in it may be above the element's, which would raise the energy by as much.", "The remaining notes are on the crystal's structure and ground state.", "In its magnetic order, a distortion strains the crystal by up to 0.6% and shifts atoms by up to 0.01 Å, which is averaged out in the structure that is given."]}, "run_times": {"this_property": ["The learned potential PET-OMat, relaxations of a supercell with a vacancy (63 atoms, 2 defect positions): 21 s on 16 vCPUs (Intel Xeon).", "r²SCAN relaxation in a fixed cell, 3 runs (3×3×3 k-mesh, spin-polarised): from 2.8 min (64 atoms, 4 steps) to 4.0 min (63 atoms, 5 steps) on 16 vCPUs (AMD EPYC), summing to 9.7 min.", "r²SCAN single point, 3 runs (spin-polarised): from 29 s (16 atoms, 864 k-points) to 2.2 min (63 atoms, 3×3×3 k-mesh) on 16 vCPUs (AMD EPYC), summing to 4.4 min.", "r²SCAN single point (16 atoms, 108 k-points, spin-polarised): 18 s on 4 vCPUs (AMD EPYC).", "r²SCAN single point, 2 runs (63 atoms, 6×6×6 k-mesh, spin-polarised): 5.4 to 7.3 min each on 32 vCPUs (AMD EPYC).", "Together these used 11 vCPU-hours.", "Its runs, timed or not, include those on the perfect crystal, but not any shared ones behind its element's energy."]}}